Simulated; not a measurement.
{"material": "Cr₃Si on GaN(000-1)", "family": "contacts to nitride semiconductors", "design": {"semiconductor": "GaN", "face": "(000-1)", "contact": "Cr3Si"}, "name": "Cr₃Si on GaN(000-1)", "semiconductor": "GaN", "semiconductor_face": "(000-1)", "contact": "Cr3Si", "contact_structure": "A15", "contact_space_group": "Pm-3n", "spin": "none, so any magnetic order is left out", "terminating_element": null, "segregated_element": null, "method": "Periodic cells of alternating semiconductor and contact, each with two interfaces and its own orientation of the contact, which takes the strain. The learned potential PET-MAD chose each cell's endings and arrangement. Our DFT code then relaxed all but the semiconductor's middle in r²SCAN (PAW, 480 eV). A barrier joins r²SCAN's Fermi level to the bulk's HSE06 band edges through the electrostatic potential in that middle, with spin–orbit coupling in the valence edge. It is the named face's, and the interface energy is the mean of that face's and the opposite one's. The interface energy is against the bulk semiconductor and the strained contact, whose strain energy is the learned potential's, at the chemical potentials given, which are in the middle of any range that is left free, and against the pure element for any added atoms. That with no reservoir has each cell at the potentials that favour it least, of those that the two crystals allow. A relaxation has settled once its forces are under 0.12 eV/Å and the next step promises under 0.03 eV, or once they are under 0.35 eV/Å and two steps have gained under 0.03 eV.", "check_against_measurements": {"summary": "This method failed its comparison with measurements on such contacts. Against published electron barriers of 13 contacts on GaN and AlN, it was 1.16 eV off (root mean square), though studies of n-type and p-type layers differ by more than that among themselves. Within one study, the difference between two contacts was 1.00 eV off, which is worse than the 0.42 eV of predicting none. AlGaN₂, BN, most compounds and interface energies are unchecked. That comparison came before the search was made to favour stoichiometric faces, and a rerun of most of its cases was still worse than predicting none. The calculated gaps of GaN and AlN are 3.15 and 5.61 eV, against a measured 3.43 (Liu et al., MRS Proceedings) and 6.02 (Physical Review B 82, 075208, 2010). So these values are this method's, and aren't known to be a real contact's.", "properties": {}}, "notes": ["with one cell, the barrier is that of the arrangement found, and another search could give a different one", "on this polar face the barrier is rough, as the potential's slope in the semiconductor's middle is followed in a straight line to the face", "every interface is clean and at 0 K; the search lets the outer 3 to 4 Å of each crystal mix, which for a reactive metal can take up most or all of the contact, as that may be only 11 Å thick", "the search is short and can miss the lowest arrangement, and the barriers have no image lowering or band bending", "the k-mesh is shifted to leave out the zone's centre, so states at a band's very edge aren't sampled; a negative barrier means that the Fermi level lies in the band, and its size is rough", "VASP supplied the band edges' small steps from the k-mesh to the true extrema, and the spin–orbit shift", "in choosing the cells, any more or less N than a stoichiometric face has was priced at whichever end of the semiconductor's range of chemical potentials favours it least", "the search could add or remove outer atoms, so the element that meets the contact needn't be the one that usually ends this face"], "caution": "Some of these results are doubtful; see the notes after them.", "electron_barrier_eV": 0.65, "hole_barrier_eV": 2.5, "hse06_band_gap_eV": 3.15, "interface_energy_J_per_m2": 2.76, "interface_energy_with_no_reservoir_J_per_m2": 3.26, "values_are": "means over the cells", "cells_without_a_result": 0, "barrier_standard_error_eV": 0.27, "barrier_standard_error_is": "from the 0.27 eV by which such a contact's cells usually scatter", "chemical_potentials_against_the_elements_eV": {"Ga": -0.65, "N": -0.65, "Cr": -0.23, "Si": -0.7}, "cells": [{"contact_face": "(111)", "contact_strains_percent": [0.7, 0.7], "area_angstrom2": 35.2, "formula": "Cr31Ga32N35Si10", "electron_barrier_eV": 0.65, "hole_barrier_eV": 2.5, "interface_energy_J_per_m2": 2.76, "rough_electron_barrier_at_the_opposite_face_eV": 0.76, "depth_of_the_deepest_atom_whose_bonding_differs_from_the_bulks_angstrom": 5.1, "k_mesh": [6, 6, 1], "largest_force_eV_per_angstrom": 0.126, "relaxation_settled": true, "thickest_mixed_layer_angstrom": 0.8, "contact_atoms": 41, "contact_atoms_over_3.6_angstrom_from_the_semiconductors": 24, "structure_from_the_learned_potential": {"lattice_angstrom": [[6.377, 0.0, 0.0], [3.188, 5.523, 0.0], [-2.373, -0.973, 35.496]], "species": ["Si", "Cr", "Cr", "Cr", "Si", "Cr", "Cr", "Cr", "Si", "Cr", "Cr", "N", "Cr", "N", "N", "Cr", "Ga", "N", "N", "Ga", "Ga", "N", "Ga", "N", "Ga", "Ga", "Ga", "Ga", "N", "N", "N", "N", "Ga", "Ga", "Ga", "Ga", "N", "N", "N", "N", "Ga", "Ga", "Ga", "Ga", "N", "N", "N", "N", "Ga", "Ga", "Ga", "Ga", "N", "N", "N", "N", "Ga", "Ga", "Ga", "Ga", "N", "N", "N", "N", "Ga", "Ga", "Ga", "Ga", "N", "N", "N", "N", "Ga", "Ga", "Ga", "Ga", "N", "N", "N", "N", "Si", "Cr", "Cr", "Cr", "Si", "Cr", "Cr", "Cr", "Si", "Cr", "Cr", "Cr", "Si", "Cr", "Cr", "Cr", "Si", "Cr", "Cr", "Cr", "Si", "Cr", "Cr", "Cr", "Si", "Cr", "Cr", "Cr"], "cartesian_positions_angstrom": [[2.374, 2.835, -14.441], [1.556, 0.531, -13.826], [4.774, 3.289, -13.778], [7.151, 4.637, -13.742], [5.554, 0.977, -13.136], [3.175, 1.432, -12.574], [3.123, 4.187, -12.403], [7.283, 2.796, -12.328], [5.474, 4.68, -11.896], [4.814, 2.368, -11.227], [7.58, 5.276, -10.98], [2.822, 2.791, -11.216], [0.641, 0.7, -11.171], [6.411, 3.563, -10.769], [5.595, 1.031, -10.127], [2.507, 1.25, -10.236], [6.578, 3.473, -8.811], [3.492, -0.062, -9.014], [1.835, 2.487, -8.373], [5.09, 0.86, -8.309], [3.358, 3.56, -8.116], [5.032, 2.726, -7.659], [2.038, 0.603, -7.729], [9.707, 5.372, -7.493], [-0.02, -0.029, -5.529], [1.59, 2.758, -5.256], [3.152, 0.072, -5.639], [4.875, 2.737, -5.624], [4.782, 0.922, -4.924], [6.388, 3.731, -4.928], [1.528, 0.926, -4.832], [3.238, 3.637, -4.952], [4.783, 0.92, -2.917], [6.377, 3.682, -2.917], [1.594, 0.92, -2.917], [3.188, 3.682, -2.917], [0.0, 0.0, -2.277], [1.594, 2.761, -2.277], [3.188, 0.0, -2.277], [4.783, 2.761, -2.277], [0.0, 0.0, -0.32], [1.594, 2.761, -0.32], [3.188, 0.0, -0.32], [4.783, 2.761, -0.32], [4.783, 0.92, 0.32], [6.377, 3.682, 0.32], [1.594, 0.92, 0.32], [3.188, 3.682, 0.32], [4.783, 0.92, 2.277], [6.377, 3.682, 2.277], [1.594, 0.92, 2.277], [3.188, 3.682, 2.277], [0.0, 0.0, 2.917], [1.594, 2.761, 2.917], [3.188, 0.0, 2.917], [4.783, 2.761, 2.917], [-0.001, 0.001, 4.864], [1.598, 2.763, 4.864], [3.189, 0.003, 4.862], [4.783, 2.767, 4.864], [4.781, 0.926, 5.509], [6.38, 3.684, 5.508], [1.592, 0.92, 5.508], [3.189, 3.684, 5.524], [6.387, 3.683, 7.446], [4.78, 0.935, 7.446], [1.587, 0.917, 7.446], [3.189, 3.686, 7.471], [6.376, 5.526, 8.094], [4.797, 2.772, 8.111], [1.593, 2.749, 8.11], [6.363, 0.013, 8.112], [6.379, 5.526, 10.026], [1.578, 2.701, 10.05], [4.849, 2.785, 10.052], [6.33, 0.052, 10.052], [3.188, 3.686, 10.578], [6.437, 3.7, 10.722], [1.578, 0.868, 10.723], [4.743, 0.969, 10.724], [3.188, 3.686, 12.314], [1.796, 0.45, 12.608], [4.27, 0.997, 12.61], [6.695, 4.087, 12.612], [6.378, 1.843, 13.505], [8.679, 5.079, 13.962], [4.841, 3.752, 13.96], [2.426, 2.218, 13.961], [3.189, 0.0, 14.694], [7.185, 3.239, 15.306], [0.804, 0.441, 15.304], [4.761, 1.844, 15.305], [3.187, 3.682, 15.877], [4.794, 0.001, 16.577], [2.387, 1.39, 16.578], [5.574, 4.134, 16.579], [6.378, 1.843, 17.216], [3.979, 5.06, 17.856], [3.982, 2.304, 17.858], [7.976, 3.682, 17.86], [3.192, 0.004, 18.507], [1.602, 1.84, 19.145], [5.577, 3.224, 19.144], [5.582, 0.458, 19.143], [3.193, 3.682, 19.788], [3.991, 1.396, 20.46], [7.166, 4.134, 20.435], [1.593, -0.006, 20.431]]}, "structure_relaxed_in_r2scan": {"lattice_angstrom": [[6.377, 0.0, 0.0], [3.188, 5.523, 0.0], [-2.604, -0.679, 35.403]], "species": ["Si", "Cr", "Cr", "Cr", "Si", "Cr", "Cr", "Cr", "Si", "Cr", "Cr", "N", "Cr", "N", "N", "Cr", "Ga", "N", "N", "Ga", "Ga", "N", "Ga", "N", "Ga", "Ga", "Ga", "Ga", "N", "N", "N", "N", "Ga", "Ga", "Ga", "Ga", "N", "N", "N", "N", "Ga", "Ga", "Ga", "Ga", "N", "N", "N", "N", "Ga", "Ga", "Ga", "Ga", "N", "N", "N", "N", "Ga", "Ga", "Ga", "Ga", "N", "N", "N", "N", "Ga", "Ga", "Ga", "Ga", "N", "N", "N", "N", "Ga", "Ga", "Ga", "Ga", "N", "N", "N", "N", "Si", "Cr", "Cr", "Cr", "Si", "Cr", "Cr", "Cr", "Si", "Cr", "Cr", "Cr", "Si", "Cr", "Cr", "Cr", "Si", "Cr", "Cr", "Cr", "Si", "Cr", "Cr", "Cr", "Si", "Cr", "Cr", "Cr"], "cartesian_positions_angstrom": [[2.612, 2.551, -14.322], [1.793, 0.243, -13.695], [5.008, 3.009, -13.668], [7.419, 4.327, -13.588], [5.819, 0.71, -13.012], [3.457, 1.162, -12.542], [3.354, 3.916, -12.238], [7.573, 2.49, -12.143], [5.718, 4.387, -11.77], [5.103, 2.07, -11.14], [7.786, 4.992, -10.848], [3.091, 2.432, -11.097], [0.763, 0.302, -11.011], [6.648, 3.283, -10.572], [5.754, 0.759, -9.965], [2.654, 0.864, -10.27], [6.59, 3.431, -8.566], [3.586, -0.175, -8.913], [1.715, 2.645, -7.575], [5.087, 0.826, -8.18], [3.328, 3.598, -7.965], [4.974, 2.692, -7.598], [1.964, 0.611, -7.733], [9.707, 5.395, -7.35], [0.002, -0.027, -5.422], [1.591, 2.771, -5.53], [3.132, 0.051, -5.602], [4.858, 2.745, -5.54], [4.773, 0.916, -4.887], [6.396, 3.719, -4.899], [1.546, 0.965, -4.815], [3.224, 3.633, -4.891], [4.783, 0.92, -2.917], [6.377, 3.682, -2.917], [1.594, 0.92, -2.917], [3.188, 3.682, -2.917], [0.0, 0.0, -2.277], [1.594, 2.761, -2.277], [3.188, 0.0, -2.277], [4.783, 2.761, -2.277], [0.0, 0.0, -0.32], [1.594, 2.761, -0.32], [3.188, 0.0, -0.32], [4.783, 2.761, -0.32], [4.783, 0.92, 0.32], [6.377, 3.682, 0.32], [1.594, 0.92, 0.32], [3.188, 3.682, 0.32], [4.783, 0.92, 2.277], [6.377, 3.682, 2.277], [1.594, 0.92, 2.277], [3.188, 3.682, 2.277], [0.0, 0.0, 2.917], [1.594, 2.761, 2.917], [3.188, 0.0, 2.917], [4.783, 2.761, 2.917], [-0.001, 0.0, 4.87], [1.6, 2.761, 4.87], [3.191, 0.001, 4.868], [4.786, 2.766, 4.869], [4.783, 0.926, 5.506], [6.384, 3.682, 5.503], [1.594, 0.918, 5.504], [3.192, 3.684, 5.517], [6.389, 3.682, 7.453], [4.774, 0.93, 7.458], [1.588, 0.908, 7.454], [3.191, 3.682, 7.476], [6.375, 5.52, 8.089], [4.799, 2.772, 8.105], [1.598, 2.744, 8.095], [6.36, 0.008, 8.105], [6.373, 5.516, 10.056], [1.592, 2.693, 10.047], [4.856, 2.79, 10.063], [6.317, 0.046, 10.062], [3.193, 3.684, 10.594], [6.461, 3.685, 10.72], [1.565, 0.863, 10.71], [4.731, 0.977, 10.714], [3.184, 3.675, 12.342], [1.83, 0.499, 12.614], [4.207, 0.936, 12.603], [6.726, 4.09, 12.634], [6.353, 1.836, 13.485], [8.676, 5.023, 14.008], [4.823, 3.801, 13.993], [2.474, 2.212, 14.002], [3.194, -0.009, 14.722], [7.187, 3.226, 15.302], [0.806, 0.444, 15.3], [4.767, 1.854, 15.293], [3.19, 3.681, 15.912], [4.792, 0.001, 16.614], [2.393, 1.379, 16.62], [5.591, 4.125, 16.617], [6.383, 1.837, 17.224], [3.982, 5.067, 17.875], [3.995, 2.308, 17.876], [7.978, 3.685, 17.882], [3.2, 0.008, 18.543], [1.61, 1.836, 19.169], [5.583, 3.222, 19.164], [5.599, 0.452, 19.167], [3.2, 3.69, 19.82], [3.995, 1.416, 20.48], [7.162, 4.144, 20.465], [1.607, -0.014, 20.457]]}}], "notes_on_the_results": {"notes": ["in cell 1 the two interfaces together hold much more N than the semiconductor's formula gives, as the search could add and remove atoms; a real contact with less N to draw on could have another barrier", "the search could add or remove atoms at the chemical potentials given, as if from a reservoir, and the interface energy includes what that gained; had the two crystals been their only source, with pure elements left over, the same cells would give 3.26 J/m², or less if those elements reacted in turn"]}, "run_times": ["structure search with the learned potential PET-MAD (108 atoms): 646 s on 16 vCPUs (AMD EPYC).", "r²SCAN relaxation in our DFT code (108 atoms): 216 s on 16 vCPUs (AMD EPYC).", "r²SCAN single point in our DFT code (108 atoms): 1,211 s on 16 vCPUs (AMD EPYC)."]}